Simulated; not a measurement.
{"formula": "Ti4Sb2N", "space_group": "Pbam", "property": "relaxed structure and formation energy", "method": {"name": "r²SCAN", "program": "dft", "known_error": "On compounds other than oxides and halides in our tests, it missed measured formation enthalpies by 0.06 eV per atom and volumes by 1.6% on average. Its competing phases and elements may have used any of our builds. Put on one zero, their energies agreed within 0.13 meV per atom in nine of ten, but about one magnetic run in fifty ended in another state."}, "notes": ["A learned potential took the relaxation's first steps, and DFT finished it. No distortion of lower symmetry was looked for, except any that an order of spins or orbitals brings, so the crystal may be unstable against one.", "The values with spin–orbit coupling rest on a further run, with no atom moved and the spins started along c. All the others leave it out.", "The hull is built from a list of measured and predicted phases of these elements, in the same method. Most of those were relaxed by a learned potential and then loosely by DFT, which in a few left the potential's cell as it was.", "In our tests the cohesive energies of 22 transition metals missed by 0.4 eV per atom on average, and a compound carries its elements' errors in proportion.", "The states at the Fermi level are averaged over about 0.1 eV.", "A label such as Ti1 counts that element's sites, in the structure's order.", "The formation energy is relative to ω-Ti (lower in r²SCAN than its usual form), rhombohedral Sb and N₂ molecules.", "Our list of phases has no other structure of this formula, so none was compared."], "caution": "Some of these results are doubtful; see the notes after them.", "values": {"formation_energy_eV_per_atom": -0.891, "energy_above_hull_meV_per_atom": 80, "cohesive_energy_eV_per_atom": 4.98, "band_gap_eV": 0.0, "states_at_fermi_level_per_eV_per_atom": 0.63, "unenhanced_sommerfeld_coefficient_mJ_per_K2_per_mol_of_atoms": 1.5, "density_g_per_cm3": 6.31, "volume_Å3_per_atom": 16.88, "magnetic_order": "antiferromagnetic", "kind_of_order_is_decided_in_this_method": false, "net_moment_μB_per_formula_unit": 0.0, "formation_energy_with_spin_orbit_eV_per_atom": -0.89, "band_gap_with_spin_orbit_eV": 0.0, "states_at_fermi_level_with_spin_orbit_per_eV_per_atom": 0.63, "dimensions_of_bonding": 3, "is_polar": false, "nearest_neighbours_Å": {"Ti–N": 2.01, "Ti–Sb": 2.73}, "neighbours": {"Ti1": "2 N at 2.17 Å (103° apart), 9 Ti at 2.69 to 3.39 Å and 3 Sb (2 at 2.86 and 1 at 2.94 Å)", "Ti2": "1 N at 2.01 Å, 4 Sb (2 at 2.73 and 2 at 2.76 Å) and 8 Ti at 2.90 to 3.39 Å", "Sb": "7 Ti at 2.73 to 2.94 Å and 1 Sb at 3.16 Å", "N": "6 Ti (2 at 2.01 and 4 at 2.17 Å) [NTi₆ octahedron, angles 77 to 103°]"}, "lowest_mixture_of_other_formulas": [{"formula": "Ti10Sb7", "space_group": "P-31m", "share_of_atoms": 0.648, "formation_energy_eV_per_atom": -0.566, "structure_is_by_analogy": true}, {"formula": "Ti6N5", "space_group": "C2/m", "share_of_atoms": 0.314, "formation_energy_eV_per_atom": -1.854, "structure_is_from": "Alexandria"}, {"formula": "TiSb", "space_group": "P6_3/mmc", "share_of_atoms": 0.038, "formation_energy_eV_per_atom": -0.567, "structure_is_from": "the Materials Project"}], "energy_above_that_mixture_meV_per_atom": 80}, "structure": {"cell": {"a": 6.931, "b": 10.047, "c": 3.394}, "sites": [["Ti", "4g", 0.1692, 0.0657, 0], ["Ti", "4h", 0.1257, 0.8194, 0.5], ["Sb", "4g", 0.0635, 0.3489, 0], ["N", "2b", 0, 0, 0.5]], "relaxed_in": "r²SCAN", "before_relaxation": {"source": "a calculated one from the Alexandria database", "space_group": "Pbam", "cell": {"a": 7.006, "b": 10.107, "c": 3.366}, "sites": [["Ti", "4g", 0.1681, 0.0671, 0], ["Ti", "4h", 0.1264, 0.8186, 0.5], ["Sb", "4g", 0.0632, 0.3505, 0], ["N", "2b", 0, 0, 0.5]]}}, "notes_on_the_results": {"notes": ["The magnetic order is undecided, since the lowest states are too close to rank with confidence. DFT often gives a metal weak moments that the real one lacks, so this one's may not be real."]}, "run_times": {"relaxation_and_ground_state": ["The learned potential PET-MAD, first guess at the structure, which DFT may not use (14 atoms): 10 s on 4 vCPUs (AMD EPYC).", "r²SCAN single point, 7 runs (14 atoms): from 13 s (144 k-points, light settings) to 59 s (144 k-points, spin-polarised, light settings) on 4 vCPUs, summing to 4.5 min.", "r²SCAN single point, 6 runs: from 10 s (14 atoms, 144 k-points, spin-polarised, light settings) to 26 s (14 atoms, 384 k-points, spin-polarised) on 16 vCPUs (Intel Xeon), summing to 1.7 min.", "r²SCAN relaxation (14 atoms, 162 k-points, 7 steps): 21 s on 16 vCPUs (Intel Xeon).", "r²SCAN single point with band energies (14 atoms, 384 k-points, bands at 284 k-points, spin-polarised): 61 s on 16 vCPUs (Intel Xeon).", "r²SCAN single point with density of states (14 atoms, 72 k-points, 576-point k-mesh for the density of states, spin-polarised): 17 s on 16 vCPUs (Intel Xeon).", "r²SCAN+SOC single point with density of states (14 atoms, 72 k-points, 576-point k-mesh for the density of states): 61 s on 16 vCPUs (Intel Xeon).", "Together these used 88 vCPU-minutes."]}}